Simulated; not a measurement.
{"formula": "K6Fe3Br14", "space_group": "P1", "property": "relaxed structure and formation energy", "method": {"name": "r²SCAN+U+rVV10 (U = 2.5 eV on Fe)", "program": "dft", "known_error": "On oxides and halides with a U in our tests, it missed measured formation enthalpies by 0.03 eV per atom and volumes by 2% on average. Its competing phases and elements may have used any of our builds. Put on one zero, their energies agreed within 0.13 meV per atom in nine of ten, but about one magnetic run in fifty ended in another state."}, "notes": ["A learned potential took the relaxation's first steps, and DFT finished it. No distortion of lower symmetry was looked for, except any that an order of spins or orbitals brings, so the crystal may be unstable against one.", "The hull is built from a list of measured and predicted phases of these elements, in the same method. Most of those were relaxed by a learned potential and then loosely by DFT, which in a few left the potential's cell as it was.", "The energies of the metals with a U, and of O₂, F₂ and Cl₂, each have a shift that is fitted to measured formation enthalpies.", "A label such as K1 counts that element's sites, in the structure's order.", "The crystal's structure is within 0.1 Å of space group P3.", "The formation energy is relative to bcc K, Fe's fitted energy and solid Br₂.", "Our list of phases has no other structure of this formula, so none was compared.", "In our tests on five chlorides and bromides, the gap in r²SCAN with a U was up to 1.5 eV too narrow.", "r²SCAN+U+rVV10 can choose the wrong magnetic order, or give one to a crystal that really has none.", "With a U, an order of the d orbitals can distort a crystal far more than it really does."], "caution": "Some of these results are doubtful; see the notes after them.", "values": {"formation_energy_eV_per_atom": -1.384, "energy_above_hull_meV_per_atom": 7, "band_gap_eV": 0.86, "gap_is_direct": false, "least_direct_gap_eV": 1.63, "density_g_per_cm3": 3.43, "volume_Å3_per_atom": 32.01, "magnetic_order": "ferrimagnetic", "kind_of_order_is_decided_in_this_method": false, "net_moment_μB_per_formula_unit": 6.0, "dimensions_of_bonding": 3, "is_polar": true, "nearest_neighbours_Å": {"Fe–Br": 2.35, "K–Br": 3.17}, "neighbours": {"K1, K2, K4, K5 and K6": "8 Br at 3.17 to 3.94 Å [more Br from 4.67 Å]", "K3": "8 Br (7 at 3.21 to 3.56 and 1 at 4.00 Å) and 2 Fe at 4.00 and 4.05 Å [1 more Br at 4.65 Å]", "Fe1": "4 Br (3 at 2.35 and 1 at 2.37 Å) [FeBr₄ tetrahedron]", "Fe2": "6 Br (1 at 2.58 and 5 at 2.59 Å) [FeBr₆ octahedron]", "Fe3": "4 Br (1 at 2.44, 1 at 2.47 and 2 at 2.48 Å) [FeBr₄ tetrahedron]", "Br1, Br2 and Br3": "1 Fe at 2.59 Å and 4 K at 3.21 to 3.77 Å", "Br4, Br5, Br6, Br7, Br11, Br12, Br13 and Br14": "1 Fe at 2.35 to 2.48 Å and 3 K at 3.22 to 3.60 Å", "Br8, Br9 and Br10": "1 Fe at 2.58 to 2.59 Å and 4 K (3 at 3.17 to 3.36 and 1 at 3.93 to 4.00 Å)"}, "shortest_distances_of_other_pairs_Å": {"K–Fe": 3.97}, "lowest_mixture_of_other_formulas": [{"formula": "KFeBr4", "space_group": "Pnna", "share_of_atoms": 0.522, "formation_energy_eV_per_atom": -1.126, "structure_is_by_analogy": true}, {"formula": "KBr", "space_group": "Fm-3m", "share_of_atoms": 0.261, "formation_energy_eV_per_atom": -1.979, "structure_is_from": "the Materials Project"}, {"formula": "KFeBr3", "space_group": "Pnma", "share_of_atoms": 0.217, "formation_energy_eV_per_atom": -1.32, "structure_is_from": "the Materials Project"}], "energy_above_that_mixture_meV_per_atom": 7}, "structure": {"cell": {"a": 6.586, "b": 11.348, "c": 11.359, "alpha": 119.87, "beta": 90.1, "gamma": 90.17}, "sites": [["K", "1a", 0, 0, 0], ["K", "1a", 0.0001, 0.0752, 0.5984], ["K", "1a", 0.0149, 0.6, 0.5239], ["K", "1a", 0.5418, 0.3633, 0.1518], ["K", "1a", 0.5418, 0.4453, 0.7347], ["K", "1a", 0.5419, 0.8636, 0.2363], ["Fe", "1a", 0.1079, 0.5582, 0.0402], ["Fe", "1a", 0.2337, 0.2236, 0.3735], ["Fe", "1a", 0.5887, 0.8915, 0.707], ["Br", "1a", 0.0127, 0.0067, 0.2884], ["Br", "1a", 0.0149, 0.3099, 0.2424], ["Br", "1a", 0.0154, 0.3559, 0.59], ["Br", "1a", 0.2182, 0.897, 0.7111], ["Br", "1a", 0.2278, 0.335, 0.9066], ["Br", "1a", 0.2311, 0.6464, 0.2632], ["Br", "1a", 0.232, 0.6924, 0.9512], ["Br", "1a", 0.452, 0.0913, 0.1579], ["Br", "1a", 0.4521, 0.1397, 0.5066], ["Br", "1a", 0.4568, 0.438, 0.4564], ["Br", "1a", 0.7103, 0.1282, 0.8496], ["Br", "1a", 0.715, 0.7946, 0.4717], ["Br", "1a", 0.7166, 0.7459, 0.7957], ["Br", "1a", 0.7478, 0.559, 0.0407]], "relaxed_in": "r²SCAN+U+rVV10 (U = 2.5 eV on Fe)", "before_relaxation": {"source": "a calculated one from the Alexandria database", "space_group": "P3", "cell": {"a": 11.869, "c": 6.676}, "sites": [["K", "3d", 0.0227, 0.4605, 0], ["K", "3d", 0.3049, 0.2058, 0.495], ["Fe", "1a", 0, 0, 0.0734], ["Fe", "1b", "1/3", "2/3", 0.5815], ["Fe", "1c", "2/3", "1/3", 0.7147], ["Br", "1a", 0, 0, 0.7163], ["Br", "1b", "1/3", "2/3", 0.2239], ["Br", "3d", 0.0755, 0.2152, 0.1997], ["Br", "3d", 0.1978, 0.7466, 0.7062], ["Br", "3d", 0.4586, 0.2594, 0.9375], ["Br", "3d", 0.5306, 0.1244, 0.4984]]}}, "notes_on_the_results": {"notes": ["The crystal's relaxation began in space group P3 with 23 atoms in the primitive cell, and didn't keep that symmetry.", "The magnetic order is undecided, since the lowest states are too close to rank with confidence.", "Occupations of the d shells' natural orbitals, out of 1 for each spin, with U = 2.5 eV on Fe: Fe3, majority 1.00 × 5 and minority 0.99, 0.10 × 2, 0.06, 0.05; Fe1, majority 1.00 × 5 and minority 0.27 × 3, 0.12 × 2; Fe2, majority 1.00 × 5 and minority 0.38 × 2, 0.07 × 3.", "The electrons with a U may settle in several states, and this is the lowest that a search found in this cell. The orbitals with a U have less symmetry than the starting structure, and the atoms were free to follow.", "The band gap runs from the top of the valence bands at Γ in the majority spin to the bottom of the conduction bands at the zone-boundary point k = (0, 0.5, 0) in the other. The least direct gap within one spin lies at a point near k = (0, 0.3, 0). Here k is in the reciprocal axes of the conventional cell."]}, "run_times": {"relaxation_and_ground_state": ["The learned potential PET-OMat, first guess at the structure, which DFT may not use (23 atoms): 11 s on 4 vCPUs (AMD EPYC).", "r²SCAN+U+rVV10 single point, 3 runs (23 atoms, spin-polarised): from 4.8 min (16 k-points) to 5.8 min (12 k-points) on 16 vCPUs, summing to 15 min.", "r²SCAN+U+rVV10 search for the lowest filling of the orbitals (23 atoms, 9 k-points, spin-polarised, light settings): 24 min on 4 vCPUs (Intel Xeon).", "r²SCAN+U+rVV10 search for the lowest filling of the orbitals, 2 runs (23 atoms, 8 k-points, spin-polarised, light settings): 37 s to 7.7 min each on 16 vCPUs.", "r²SCAN+U+rVV10 single point, 47 runs: from 14 s (23 atoms, 12 k-points, spin-polarised, light settings) to 2.5 min (46 atoms, 40 k-points, spin-polarised) on 16 vCPUs, summing to 32 min.", "r²SCAN+U+rVV10 relaxation, 6 runs (23 atoms, spin-polarised): from 75 s (72 k-points, 2 steps) to 2.3 min (36 k-points, 5 steps) on 16 vCPUs, summing to 9.9 min.", "r²SCAN+U+rVV10 single point with band energies, 2 runs (23 atoms, 80 k-points, spin-polarised): 2.1 min (bands at 114 k-points) and 2.3 min (bands at 45 k-points) on 16 vCPUs.", "Together these used 20 vCPU-hours."]}}